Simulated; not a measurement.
{"formula": "Cs2GaTiCl6", "space_group": "Immm", "property": "electric field gradients and quadrupole couplings", "method": {"name": "r²SCAN+U+rVV10 (U = 1.4 eV on Ti)", "program": "dft", "known_error": "In our tests on 74 crystals, none a known magnet or with a U, 83 quadrupole couplings lay typically 10% from the measured ones, but small ones can be far off, and in four salts with nearly degenerate d orbitals Fe's Mössbauer splittings were mostly 1.6 to 3 times too large."}, "notes": ["The gradients are for atoms at rest. Vzz is the tensor's principal value of largest size. A coupling is the size of eQVzz/h, for the isotope's tabulated quadrupole moment Q (Stone, IAEA, INDC(NDS)-0833, 2021). A site's number counts its element's sites in the structure's order.", "The gradients are those of the magnetic state, whose order, uneven filling of the orbitals or slight distortion can give a site a gradient or an asymmetry that the structure's symmetry forbids. Where it makes a site's atoms differ, the largest is given. An NQR line leaves out the hyperfine field of that order, which would split it.", "The remaining notes are on the crystal's structure and ground state.", "In our tests on five chlorides and bromides, the gap in r²SCAN with a U was up to 1.5 eV too narrow.", "r²SCAN+U+rVV10 can choose the wrong magnetic order, or give one to a crystal that really has none.", "A U can give moments to a compound with one d electron that really has none, as it does the metal SrVO₃, and VO₂, whose ions really pair.", "With a U, an order of the d orbitals can distort a crystal far more than it really does."], "caution": "The crystal's structure or ground state is in some doubt; see the notes after the results.", "structure": {"cell": {"a": 7.419, "b": 7.472, "c": 10.568}, "sites": [["Cs", "4i", 0, 0, 0.2509], ["Ga", "2b", 0, 0.5, 0.5], ["Ti", "2d", 0.5, 0, 0.5], ["Cl", "4j", 0.5, 0, 0.2677], ["Cl", "8n", 0.2296, 0.2682, 0]], "relaxed_in": "r²SCAN+U+rVV10 (U = 1.4 eV on Ti)", "starting_structure": "a calculated one from the Alexandria database"}, "values": {"sites": {"Cs": {"Vzz_1e21_V_per_m2": -0.74, "asymmetry": 0.47, "isotope": "133Cs", "quadrupole_coupling_size_MHz": 0.062, "highest_NQR_line_MHz": 0.013}, "Ga": {"Vzz_1e21_V_per_m2": -0.37, "asymmetry": 0.15, "isotope": "69Ga", "quadrupole_coupling_size_MHz": 1.52, "highest_NQR_line_MHz": 0.761}, "Ti": {"Vzz_1e21_V_per_m2": 8.72, "asymmetry": 0.09, "isotope": "49Ti", "quadrupole_coupling_size_MHz": 52.1, "highest_NQR_line_MHz": 11.1}, "Cl1": {"Vzz_1e21_V_per_m2": 8.67, "asymmetry": 0.24, "Vzz_axis": "along c (towards a neighbouring Ti)", "isotope": "35Cl", "quadrupole_coupling_size_MHz": 17.1, "highest_NQR_line_MHz": 8.65}, "Cl2": {"Vzz_1e21_V_per_m2": 8.68, "asymmetry": 0.13, "Vzz_axis": "towards a neighbouring Ti", "isotope": "35Cl", "quadrupole_coupling_size_MHz": 17.1, "highest_NQR_line_MHz": 8.6}}}, "ground_state": {"method": "r²SCAN+U+rVV10", "program": "dft", "energy_above_hull_meV_per_atom": 57, "magnetic_order": "antiferromagnetic"}, "notes_on_the_results": {"notes": ["By Löwdin's projections, Cl1's p orbital along the axis of Vzz holds 1.72 electrons, and the two across it 1.87 each on average; Cl2's p orbital along the axis of Vzz holds 1.71 electrons, and the two across it 1.87 each on average. These counts move charge from anions to cations, so they compare only between sites with like neighbours, and to about 0.03 electron. In our tests an imbalance of under 0.2 electron followed the gradient poorly.", "The remaining notes are on the crystal's structure and ground state.", "The crystal's structure is within 0.1 Å of space group Fm-3m.", "The crystal's relaxation began in space group Fm-3m with 10 atoms in the primitive cell, and didn't keep that symmetry.", "The spins lie 7.4 Å or more apart and hardly couple, so they would be paramagnetic at all but the lowest temperatures.", "The electrons with a U may settle in several states, and this is the lowest that a search found in this cell."]}, "run_times": {"this_property": ["r²SCAN+U+rVV10 single point with electric field gradients (20 atoms, 64 k-points, spin-polarised): 50 s on 16 vCPUs (Intel Xeon).", "r²SCAN+U+rVV10 single point (20 atoms, 64 k-points, spin-polarised): 88 s on 16 vCPUs (Intel Xeon).", "Together these used 37 vCPU-minutes."]}}